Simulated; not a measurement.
{"formula": "RbCu2VS4", "space_group": "Ama2", "property": "Bader charges", "method": {"name": "r²SCAN, with Bader's analysis of the density", "program": "our DFT code", "known_error": "In our tests on over 100 crystals, our DFT code's and VASP's mean charges of an element differed by 0.01 e in the median, and by about 0.3 e at most, in perchlorates, where our DFT code's match a calculation with all the electrons."}, "notes": ["Sites are numbered by element in the order of the structure's list, and are given only where an element's atoms differ by 0.05 e or more.", "A Bader charge is not an oxidation state: in a salt it's usually smaller, and in an alloy it also counts how the atoms share the space.", "Our own script averages the atoms' charges, and gives any maximum of the density on a bond between two like atoms of a non-metal or metalloid to those atoms.", "The remaining notes are on the crystal's structure and ground state.", "r²SCAN puts Cu's and Ag's filled d levels too high, so such a compound's gap is typically 0.6 to 1.1 eV too narrow, and can close."], "structure": {"cell": {"a": 7.404, "b": 18.397, "c": 5.391}, "sites": [["Rb", "4b", 0.25, 0.1826, 0], ["Cu", "4a", 0, 0, 0.2629], ["Cu", "4b", 0.25, 0.396, 0.2464], ["V", "4b", 0.25, 0.3934, 0.7468], ["S", "4b", 0.25, 0.2991, 0.5096], ["S", "4b", 0.25, 0.4927, 0.5137], ["S", "8c", 0.0095, 0.3942, 0.9814]], "relaxed_in": "r²SCAN", "starting_structure": "a measured one from the Crystallography Open Database"}, "values": {"mean_charges_e": {"Rb": 0.86, "Cu": 0.53, "V": 1.53, "S": -0.86}, "charges_of_unlike_sites_e": {"S1": -0.92, "S2": -0.83, "S3": -0.85}, "mean_basin_volumes_Å3": {"Rb": 28.7, "Cu": 13.4, "V": 9.3, "S": 29.7}}, "ground_state": {"method": "r²SCAN", "program": "our DFT code", "energy_above_hull_meV_per_atom": 0, "magnetic_order": "none"}, "run_times": {"this_property": ["Our DFT code, r²SCAN single point with Bader charges (16 atoms, 135 k-points): 60 s on 4 vCPUs (AMD EPYC)."]}}